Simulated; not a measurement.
{"material": "amorphous Hf₆₇Y₃₃ oxynitride with 22% N", "nominal_atomic_percent": {"Hf": 25.25, "N": 13.71, "O": 48.6, "Y": 12.44}, "how_its_cells_were_made": "The learned potential PET-MAD-S 1.6 cooled 6 melts of about 100 atoms (starting temperature 4300 to 4500 K) at 96 to 290 K/ps, with its pressure corrected to DFT's, to 45% of their starting temperature, and then to 300 K in a few ps. VASP, in r²SCAN+rVV10 without spin, then relaxed each glass's atoms and volume at 0 K. Springs kept the hot anions from pairing. So fast a quench leaves more disorder than a real glass has, and the composition may really crystallise or unmix.", "cell": "Number 5 of 6. One cell's values scatter about the glass's.", "atoms_in_the_cell": {"Hf": 24, "N": 13, "O": 48, "Y": 13}, "structure": {"method": "A learned potential's quench, last relaxed in r²SCAN+rVV10 by our DFT code.", "cubic_cell_side_angstrom": 10.98, "positions_angstrom": {"Hf": [[5.87, 6.83, 1.2], [4.31, 4.8, 6.59], [2.07, 2.37, 8.73], [1.11, 8.64, 1.79], [9.11, 7.83, 0.65], [10.79, 4.38, 7.19], [7.51, 9.35, 8.54], [3.82, 8.46, 3.21], [6.91, 6.23, 9.31], [5.46, 2.84, 1.49], [3.95, 5.09, 10.2], [7.17, 0.66, 4.49], [6.04, 8.42, 5.75], [2.95, 5.85, 2.1], [9.53, 2.89, 4.36], [4.19, 0.5, 3.81], [2.44, 0.86, 1.24], [10.96, 8.34, 6.79], [7.72, 3.32, 7.02], [1.11, 0.2, 4.2], [4.33, 7.36, 8.15], [9.86, 0.31, 1.97], [8.53, 4.73, 1.28], [5.4, 1.4, 9.67]], "N": [[2.67, 7.61, 1.03], [0.73, 1.48, 2.45], [4.45, 6.85, 6.18], [4.99, 6.98, 10.26], [6.59, 7.54, 7.69], [4.65, 9.56, 4.68], [2.62, 10.26, 2.81], [7.78, 7.97, 10.13], [9.18, 4.42, 5.73], [8.31, 1.8, 5.7], [2.75, 0.95, 5.15], [4.79, 6.68, 2.94], [8.56, 9.63, 1.7]], "O": [[9.59, 2.72, 7.95], [10.92, 8.42, 0.01], [3.72, 2.13, 2.42], [0.86, 0.95, 8.23], [9.43, 3.22, 0.39], [5.16, 5.08, 8.49], [2.91, 3.41, 7.1], [4.1, 4.34, 4.61], [3.79, 9.23, 8.44], [10.51, 7.39, 2.38], [6.78, 1.8, 0.32], [8.11, 5.02, 8.24], [0.3, 10.11, 5.87], [6.84, 2.19, 8.51], [6.24, 4.34, 6.12], [5.44, 1.15, 5.34], [2.8, 6.17, 8.8], [0.11, 1.95, 5.17], [9.85, 4.33, 2.86], [10.18, 7.35, 5.19], [3.8, 1.22, 8.51], [7.63, 9.76, 4.79], [5.25, 8.85, 1.51], [4.59, 4.91, 1.22], [6.93, 5.16, 0.1], [8.67, 1.42, 3.1], [2.04, 7.33, 3.49], [1.84, 2.15, 10.76], [6.01, 0.94, 2.74], [1.63, 4.5, 2.86], [9.86, 5.86, 0.21], [7.29, 7.08, 4.82], [0.86, 4.03, 8.91], [9.07, 10.85, 8.68], [6.85, 3.89, 2.54], [0.92, 8.49, 8.51], [10.81, 9.89, 3.14], [0.99, 4.67, 5.62], [7.81, 6.75, 2.03], [10.08, 0.6, 0.05], [6.37, 10.53, 9.82], [2.1, 5.07, 0.25], [4.32, 0.37, 0.33], [6.19, 10.03, 7.06], [1.78, 10.18, 0.25], [10.63, 6.29, 7.68], [4.58, 3.09, 10.51], [9.13, 8.65, 7.31]], "Y": [[8.49, 6.48, 6.59], [10.01, 0.76, 6.87], [4.13, 10.88, 6.8], [0.2, 5.89, 3.92], [8.69, 1.86, 9.86], [3.8, 9.16, 10.71], [2.29, 3.17, 4.68], [6.09, 5.28, 4.11], [8.86, 8.39, 3.64], [0.56, 3.52, 1.06], [0.79, 6.47, 9.73], [6.61, 10.53, 1.06], [0.21, 10.26, 9.67]]}}, "density": {"method": "The volume that VASP's r²SCAN+rVV10 gave after the learned potential's quench.", "known_error": "It was 4% from the measured density (root mean square) in 45 oxide glasses and dense films.", "g_per_cm3": 8.01}, "thermal_conductivity": {"method": "Calculated by the harmonic theory of Allen and Feldman, in r²SCAN+rVV10 without spin, by our plane-wave PAW DFT code. That relaxed the cell's atoms again at its volume, to 0.003 eV/Å, and found its force constants by perturbation theory, at 500 eV and Γ. They were interpolated to 4×4×4 wavevectors, with the long-ranged forces of the Born charges. A mode's diffusivity sums its couplings to the others by the heat flux, and we gave that sum's delta function a Gaussian's standard deviation of 1.1 meV, which is four spacings of the lower half of the modes. The modes have Bose–Einstein statistics, and the structure is frozen at every temperature. Anharmonicity, the long free paths of sound waves, any electrons' heat and a film's interfaces are left out.", "known_error": "It usually reads low, and it failed its check on films. For about 55 bulk oxide glasses at room temperature, it gave a median 0.8 of the measured value, and 0.65 to 1.1 for eight in ten. About a quarter of those were measured as diffusivities, which we multiplied by our own heat capacities. For 19 oxide and nitride films the median was 0.8 too, but that range was 0.5 to 1.6, and it predicted the changes between one laboratory's films no better than assuming none. In–Zn and In–Ga–Zn oxides read 0.45 to 0.75, and no oxide of Hf or Zr could be checked. Other temperatures are nearly unchecked, and the cold values can be much lower still, as Si₃N₄'s was at 100 K.", "at_300_k_w_per_m_k": 0.803, "along_x_y_and_z_at_300_k_w_per_m_k": [0.823, 0.786, 0.8], "by_temperature_w_per_m_k": {"100 K": 0.412, "150 K": 0.56, "200 K": 0.669, "250 K": 0.748, "300 K": 0.803, "400 K": 0.871, "500 K": 0.909, "600 K": 0.931}}, "dielectric_response": {"method": "Perturbation theory in r²SCAN+rVV10 by our DFT code, on a shifted 2×2×2 mesh, with the ions' part from the harmonic modes at Γ. One soft mode can dominate that part in a cell.", "known_error": "These weren't themselves checked against measurements. In 356 oxide cells both constants were a median 2% above those of a method in VASP, whose static constant erred by about 25% against measured oxides. That one was 1.6 to 1.8 times too high for five of nine films with much La or Zr, and only 0.4 to 0.6 of the four highest measured constants, those of Nb₂O₅, SrTa₂O₆, LaLuO₃ and a bismuth borate.", "electronic_dielectric_constant": 4.77, "static_dielectric_constant": 20.5, "mean_born_charges_e": {"Hf": 4.69, "N": -3.16, "O": -2.56, "Y": 3.94}}, "notes_on_the_results": {"remarks": ["1 of the 6 melts showed Bragg peaks at first, and ended amorphous only when cooled again, faster."]}, "run_times": ["r²SCAN+rVV10 relaxation, perturbation theory with a field and Allen–Feldman sums in our DFT code (98 atoms): 764 s on 16 vCPUs (AMD EPYC)."]}